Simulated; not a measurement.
{"formula": "Y2MgPt4Ga3", "space_group": "P-4m2", "property": "optical response and colour of a metal", "method": {"name": "r²SCAN", "program": "dft", "known_error": "In our tests on 21 metals, its reflectance near 633 nm missed the measured one by 4 percentage points in the median, but by 19 to 28 in copper, TiN and AuAl₂, and in an earlier test by 38 in VN."}, "notes": ["The spectrum is that of independent particles, without local fields or spin–orbit coupling. The free electrons' damping isn't calculated, but taken as 0.1 eV. The transitions between bands are smeared by 0.1 eV, and their lifetimes, which would smooth peaks and dips, are left out.", "A reflectance is a flat surface's at normal incidence, and the colour is that of its mirror reflection in daylight. They and ε are means over polarisations. The film is free-standing and has that mean ε, and the sunlight is AM1.5G. The sphere is far smaller than the wavelength, and a value for a range is a mean over photon energy. The dip is the lowest clear local minimum from 390 to 750 nm, and its place is only rough.", "The lowest plasmon is taken as the first energy at which ε₁ rises through zero with an ε₂ under 2, or under 5 if that zero is sharp. The strongest peak of energy loss can lie far higher. Over 8 eV ε₁ often grazes zero, so the plasmon can be many eV wide, and another zero could have counted. Its energy hasn't been tested against measurement."], "structure": {"cell": {"a": 4.055, "c": 11.278}, "sites": [["Y", "2g", 0, 0.5, 0.2565], ["Mg", "1a", 0, 0, 0], ["Pt", "1c", 0.5, 0.5, 0.5], ["Pt", "1d", 0, 0, 0.5], ["Pt", "2g", 0, 0.5, 0.8499], ["Ga", "1b", 0.5, 0.5, 0], ["Ga", "2g", 0, 0.5, 0.6312]], "relaxed_in": "r²SCAN", "starting_structure": "a calculated one from the Alexandria database"}, "values": {"unscreened_plasma_energy_of_free_electrons_eV": 4.42, "least_unscreened_plasma_energy_over_polarisations_eV": 3.91, "polarisation_of_plasmon_and_onset": "across c", "lowest_plasmon_eV": 14.54, "interband_onset_eV": null, "reflectance_percent": {"450 nm": 37, "550 nm": 51, "633 nm": 61, "650 nm": 62}, "permittivity_at_633_nm": {"ε1": -6.3, "ε2": 11}, "dip_in_reflectance": {"wavelength_nm": 410, "reflectance_percent": 34}, "interband_ε2": {"0.5 eV": 87, "0.75 eV": 67, "1 eV": 33, "1.25 eV": 24, "1.5 eV": 17, "2 eV": 10, "3 eV": 7.8, "5 eV": 6.8}, "plasmonic_quality_−ε1/ε2_at_633_nm": 0.57, "colour_CIELAB": {"L*": 77, "a*": 3, "b*": 15, "C*": 15}, "sunlight_absorbed_by_an_opaque_piece_percent": 38, "daylight_through_a_10_nm_film_percent": 40, "width_of_hyperbolic_range_eV": 0.0, "absorption_of_a_small_sphere_in_water_um2_per_um3": {"400 to 700 nm": 25, "700 to 1350 nm": 5.4}, "mean_interband_ε2_from_800_to_2500_nm": 43}, "ground_state": {"method": "r²SCAN", "program": "dft", "energy_above_hull_meV_per_atom": 47, "magnetic_order": "none"}, "notes_on_the_results": {"notes": ["The free electrons' plasma energy is 4.42 eV (4.7 across c and 3.9 along c). The plasmon is given for light polarised across c, where the crystal conducts best. That polarisation's ε₁ first rises through zero at 2.88 eV, but with an ε₂ of 8.2 that is too damped to count as a plasmon. The lowest zero that is sharp, or has little loss, is the plasmon at 14.54 eV.", "Up to 8 eV, the mean ε₂ of the transitions between bands has a local peak of 11 at 3.8 eV. For light polarised across c, the ε₂ of the transitions between bands is already over 1 at 0.3 eV, the lowest energy that is looked at, so no onset is given. A clear window, in which it stays under 1 just above the plasmon, is looked for only where the plasmon lies under 5 eV.", "At 633 nm, by axis, ε is −4.4 + 13i across c and −10 + 6.8i along c. Depending on the polarisation, it reflects 55% across c and 73% along c, a contrast of 19 points by the unrounded values.", "Between 0.5 and 5 eV, a small sphere of it in water absorbs with its most prominent peak at 2.29 eV, where its cross-section for each volume is 29 μm² per μm³ and ε is −2.8 + 4.9i for the polarisation that absorbs most. By 5 eV that cross-section has risen further, to 67. The sphere's plasmon needs ε₁ near −3.5 and a small ε₂.", "From 2.49 eV to 2.88 eV, ε₁ is negative for one polarisation and positive for another, and that is the widest of several such stretches. But to count as hyperbolic it has to be larger in size than ε₂ in both, and no such range is 0.05 eV wide. Within that stretch it comes nearest at 2.60 eV, where ε is −2.3 + 9.8i across c and 1.3 + 5.2i along c."]}, "run_times": {"this_property": ["r²SCAN single point with independent-particle optics (10 atoms, 324 k-points, 162-point k-mesh for the optics, 160 bands, k·p interpolation between the k-points): 1.7 min on 4 vCPUs (AMD EPYC)."]}}